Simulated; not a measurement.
{"formula": "La3Ni2In3", "space_group": "C2/m", "property": "Bader charges", "method": {"name": "r²SCAN, with Bader's analysis of the density", "program": "our DFT code", "known_error": "In our tests on over 100 crystals, our DFT code's and VASP's mean charges of an element differed by 0.01 e in the median, and by about 0.3 e at most, in perchlorates, where our DFT code's match a calculation with all the electrons."}, "notes": ["Sites are numbered by element in the order of the structure's list, and are given only where an element's atoms differ by 0.05 e or more.", "A Bader charge is not an oxidation state: in a salt it's usually smaller, and in an alloy it also counts how the atoms share the space.", "Our own script averages the atoms' charges, and gives any maximum of the density on a bond between two like atoms of a non-metal or metalloid to those atoms.", "Electrons between the atoms, as in an electride, count as an atom's unless the density has a maximum there."], "structure": {"cell": {"a": 17.161, "b": 4.58, "c": 5.173, "beta": 100.49}, "sites": [["La", "2a", 0, 0, 0], ["La", "4i", 0.1645, 0, 0.5878], ["Ni", "4i", 0.2195, 0, 0.0979], ["In", "2d", 0, 0.5, 0.5], ["In", "4i", 0.3579, 0, 0.9293]], "relaxed_in": "r²SCAN", "starting_structure": "a calculated one from the Open Quantum Materials Database"}, "values": {"mean_charges_e": {"La": 1.25, "Ni": -0.81, "In": -0.71}, "charges_of_unlike_sites_e": {"In1": -1.03, "In2": -0.55}, "mean_basin_volumes_Å3": {"La": 24.7, "Ni": 18.2, "In": 29.8}}, "ground_state": {"method": "r²SCAN", "program": "our DFT code", "energy_above_hull_meV_per_atom": 23, "magnetic_order": "none"}, "run_times": {"this_property": ["Our DFT code, r²SCAN single point with Bader charges (8 atoms, 480 k-points): 19 s on 16 vCPUs (AMD EPYC)."]}}